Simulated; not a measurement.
{"formula": "SrRh2Sb2", "space_group": "I4/mmm", "property": "Mössbauer parameters", "of": {"nucleus": "121Sb"}, "method": {"name": "r²SCAN", "program": "dft", "known_error": "In our tests its isomer shifts missed 16 measured ones by 0.5 mm/s on average, and its quadrupole couplings missed 83 measured ones of various elements, three of them Sb's, by 10% in the median."}, "notes": ["The parameters are for atoms at rest. Velocities are for the γ ray of 37.13 keV. The coupling is eQVzz, for the ground level's tabulated quadrupole moment Q of −543 mb (Stone, IAEA, INDC(NDS)-0833, 2021).", "The hyperfine field rests on the calculated magnetic order, leaves out its orbital and dipolar parts, and isn't given as a value. At Sb in Pd₂MnSb it was 15% too large (Phys. Rev. C 13, OSTI 7362589).", "The isomer shift is against InSb, from the density at the nucleus by a straight line that is fitted to the measured shifts of 16 sites. In our tests that line put InSb itself at +0.47 mm/s, and not at zero. How well it ranks similar crystals hasn't been tested.", "Spin–orbit coupling is left out, which can move the gradients at and beside Sb. In our tests it moved some heavy elements' by next to nothing, and Bi's in Bi₂Se₃ by over half.", "The gradients are those of the magnetic state, whose order, uneven filling of the orbitals or slight distortion can give a site a gradient or an asymmetry that the structure's symmetry forbids.", "The remaining notes are on the crystal's structure and ground state.", "The magnetic orders were compared without spin–orbit coupling, which is strong on Rh, and can change which is lowest."], "caution": "The crystal's structure or ground state is in some doubt; see the notes after the results.", "values": {"sites": {"Sb": {"isomer_shift_mm_per_s": 1.19, "quadrupole_coupling_mm_per_s": -7.06, "Vzz_1e21_V_per_m2": 16.1, "asymmetry": 0, "Vzz_axis": "along c", "contact_hyperfine_field_T": null}}}, "structure": {"cell": {"a": 4.49, "c": 11.337}, "sites": [["Sr", "2a", 0, 0, 0], ["Rh", "4d", 0, 0.5, 0.25], ["Sb", "4e", 0, 0, 0.3663]], "relaxed_in": "r²SCAN", "starting_structure": "a calculated one from the Alexandria database"}, "ground_state": {"method": "r²SCAN", "program": "dft", "energy_above_hull_meV_per_atom": 43, "magnetic_order": "ferromagnetic", "kind_of_order_is_decided_in_this_method": false}, "notes_on_the_results": {"notes": ["At Sb the calculation gives a contact hyperfine field of +12.3 T, counted as positive along the crystal's net spin moment.", "By Löwdin's projections, Sb's valence shell holds 1.50 s and 3.40 p electrons, of which the p orbital along the axis of Vzz holds 1.02 electrons, and the two across it 1.19 each on average. These counts move charge from anions to cations, so they compare only between sites with like neighbours, and to about 0.03 electron. In our tests an imbalance of under 0.2 electron followed the gradient poorly. In a few test crystals an s electron was worth about −19 mm/s of shift, and a p electron +1.", "The remaining notes are on the crystal's structure and ground state.", "The crystal lies 43 meV per atom above another structure of this formula, one from OQMD in space group P4/nmm.", "The magnetic order is undecided, since the lowest states are too close to rank with confidence. DFT often gives a metal weak moments that the real one lacks, so this one's may not be real."]}, "run_times": {"this_property": ["r²SCAN single point with electric field gradients (5 atoms, 3,888 k-points, spin-polarised): 51 s on 16 vCPUs (Intel Xeon).", "r²SCAN single point with electric field gradients (5 atoms, 1,600 k-points, spin-polarised): 34 s on 4 vCPUs (AMD EPYC).", "r²SCAN single point (5 atoms, 864 k-points, spin-polarised): 27 s on 4 vCPUs (AMD EPYC).", "Together these used 18 vCPU-minutes."]}}